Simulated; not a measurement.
{"formula": "BaMg2P2", "space_group": "Fddd", "property": "orbital make-up of the electronic states", "method": {"name": "r²SCAN+rVV10, with Löwdin's projections of the states", "program": "our DFT code", "known_error": "In our tests on 61 crystals, our DFT code and VASP agreed within 0.05 eV on a centre and 1 point on a share nine times in ten, but another choice of orbitals often changes a share by 10 to 60% of itself, and typically moves a centre by 0.1 eV, or by 0.3 for an early metal's d and 0.7 for a metal's p."}, "notes": ["Our DFT code projects the states on free atoms' orbitals, made orthogonal by Löwdin's method, and our own script averages over energy, so counts and shares are approximate.", "A shell's centre is the mean energy of the middle 80% of its filled states, over all its element's atoms, and its marks are the means around their 10% and 90% points. Its count includes its share of the bonds, so a formally empty shell has one too.", "Energies are from the valence-band top, and states are counted down to −17 eV. A shell may have gaps between its marks, so its centre is a mean and needn't be a level. Weight in a distant band can pull a mark far out, and the centre too.", "The shares of the highest filled and the lowest empty state are means over any states that are degenerate with them. Those within 0.3 eV can differ, since a flatter band nearby can outweigh that state.", "The rest of the states lies in shells that aren't named, such as most elements' outer s, or in no orbital, as between the atoms. Most metals' empty p shells aren't projected on, so their neighbours' counts and shares take in part of that weight.", "The empty d shell of Ba is projected on for the shares, and not for the counts.", "The d shell of Ba is wide enough to take in part of the neighbours' states, so its weight in the filled states can be too high.", "These states are calculated without spin–orbit coupling, which would split Ba 5p.", "The remaining notes are on the crystal's structure and ground state.", "The gap in r²SCAN+rVV10 is typically 20 to 30% too narrow, by our tests."], "values": {"filled_shells": {"Ba 5p": {"electrons_per_atom": 6.0, "centre_eV": -13.27, "lower_mark_eV": -13.4, "upper_mark_eV": -12.9}, "P 3p": {"electrons_per_atom": 5.0, "centre_eV": -1.67, "lower_mark_eV": -3.4, "upper_mark_eV": -0.6}}, "shares_within_0.3_eV_of_the_valence_band_top_percent": {"P 3p": 93, "Ba 5d": 3, "the rest": 4}, "shares_within_0.3_eV_of_the_conduction_band_bottom_percent": {"Ba 5d": 74, "P 3p": 3, "the rest": 23}, "shares_of_the_highest_filled_state_percent": {"P 3p": 96, "Ba 5d": 1, "the rest": 3}, "shares_of_the_lowest_empty_state_percent": {"Ba 5d": 76, "the rest": 24}}, "structure": {"origin_choice": 2, "cell": {"a": 8.371, "b": 10.764, "c": 11.177}, "sites": [["Ba", "8a", 0.125, 0.125, 0.125], ["Mg", "16g", 0.125, 0.125, 0.4933], ["P", "16f", 0.125, 0.4247, 0.125]], "relaxed_in": "r²SCAN+rVV10", "starting_structure": "a calculated one from the Alexandria database"}, "ground_state": {"method": "r²SCAN+rVV10", "program": "our DFT code", "energy_above_hull_meV_per_atom": 57, "magnetic_order": "none"}, "notes_on_the_results": {"notes": ["The highest energy at which Ba 5p holds most of the states is −13.05 eV, and the next band begins 2.80 eV above that.", "The remaining notes are on the crystal's structure and ground state.", "The crystal lies 57 meV per atom above another structure of this formula, one from the Materials Project in space group P-3m1."]}, "run_times": {"this_property": ["Our DFT code, r²SCAN+rVV10 single point with density of states, 2 runs (10 atoms, 5×5×5 k-mesh, 10×10×10 k-mesh for the density of states): 36 to 40 s each on 16 vCPUs (Intel Xeon).", "Of these, the runs added for the analysis of the shells (methods run: r²SCAN+rVV10) used 11 vCPU-minutes.", "Of these, the runs added for the analysis of the band edges (methods run: r²SCAN+rVV10) used 9.6 vCPU-minutes.", "A calculation may also rest on runs that weren't added for it."]}}